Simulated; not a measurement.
{"formula": "TaCoZn2", "space_group": "P4mm", "property": "electric field gradients and quadrupole couplings", "method": {"name": "r²SCAN", "program": "dft", "known_error": "In our tests on 74 crystals, none a known magnet or with a U, 83 quadrupole couplings lay typically 10% from the measured ones, but small ones can be far off, and in four salts with nearly degenerate d orbitals Fe's Mössbauer splittings were mostly 1.6 to 3 times too large."}, "notes": ["The gradients are for atoms at rest. Vzz is the tensor's principal value of largest size. A coupling is the size of eQVzz/h, for the isotope's tabulated quadrupole moment Q (Stone, IAEA, INDC(NDS)-0833, 2021). A site's number counts its element's sites in the structure's order.", "Spin–orbit coupling is left out, which can move the gradients at and beside Ta. In our tests it moved some heavy elements' by next to nothing, and Bi's in Bi₂Se₃ by over half.", "The gradients are those of the magnetic state, whose order, uneven filling of the orbitals or slight distortion can give a site a gradient or an asymmetry that the structure's symmetry forbids. Where it makes a site's atoms differ, the largest is given. An NQR line leaves out the hyperfine field of that order, which would split it.", "The remaining notes are on the crystal's structure and ground state.", "r²SCAN puts the magnetic metals Cr, Fe and Co too low in energy beside many of their compounds, so one that has been made can seem unstable, most of all where that element is among its competing phases.", "r²SCAN can give a metal moments that are too large, or that the real one lacks, and can choose the wrong order."], "caution": "Some of these results are doubtful; see the notes after them.", "values": {"sites": {"Ta": {"Vzz_1e21_V_per_m2": 11.3, "asymmetry": 0.0, "isotope": "181Ta", "quadrupole_coupling_size_MHz": 866, "highest_NQR_line_MHz": 186}, "Co": {"Vzz_1e21_V_per_m2": -0.47, "asymmetry": 0.0, "Vzz_axis": "along c", "isotope": "59Co", "quadrupole_coupling_size_MHz": 4.74, "highest_NQR_line_MHz": 1.02}, "Zn1": {"Vzz_1e21_V_per_m2": 0.34, "asymmetry": 0.0, "isotope": "67Zn", "quadrupole_coupling_size_MHz": 0.997, "highest_NQR_line_MHz": 0.299}, "Zn2": {"Vzz_1e21_V_per_m2": -1.98, "asymmetry": 0.0, "isotope": "67Zn", "quadrupole_coupling_size_MHz": 5.84, "highest_NQR_line_MHz": 1.75}}}, "structure": {"cell": {"a": 2.861, "c": 6.867}, "sites": [["Ta", "1a", 0, 0, 0], ["Co", "1b", 0.5, 0.5, 0.2449], ["Zn", "1a", 0, 0, 0.4591], ["Zn", "1b", 0.5, 0.5, 0.7076]], "relaxed_in": "r²SCAN", "starting_structure": "a calculated one from the Alexandria database"}, "ground_state": {"method": "r²SCAN", "program": "dft", "energy_above_hull_meV_per_atom": 110, "magnetic_order": "antiferromagnetic"}, "notes_on_the_results": {"notes": ["At Co, a coarser mesh of k-points changes the gradient by 14%.", "By Löwdin's projections, Co's d orbitals hold 7.85 electrons, and dxy + dx²−y² − (dxz + dyz)/2 − dz² is −0.03, with z along the axis of Vzz. These counts move charge from anions to cations, so they compare only between sites with like neighbours, and to about 0.03 electron. A positive imbalance makes Vzz more positive, but uneven p orbitals, which aren't counted, often outweigh it.", "At Ta, Zn1 and Zn2, a coarser mesh of k-points may change the gradient by up to a quarter, or by 0.04 × 10²¹ V/m² where it is small."]}, "run_times": {"this_property": ["r²SCAN single point with electric field gradients, 2 runs (8 atoms, spin-polarised): 28 s (1,690 k-points) and 43 s (3,468 k-points) on 16 vCPUs (AMD EPYC).", "r²SCAN single point (8 atoms, 1,944 k-points, spin-polarised): 42 s on 16 vCPUs (AMD EPYC).", "Together these used 30 vCPU-minutes."]}}